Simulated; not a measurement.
{"formula": "SrPt2P", "space_group": "P6_222", "property": "Bader charges", "method": {"name": "r²SCAN, with Bader's analysis of the density", "program": "our DFT code", "known_error": "In our tests on over 100 crystals, our DFT code's and VASP's mean charges of an element differed by 0.01 e in the median, and by about 0.3 e at most, in perchlorates, where our DFT code's match a calculation with all the electrons."}, "notes": ["A Bader charge is not an oxidation state: in a salt it's usually smaller, and in an alloy it also counts how the atoms share the space.", "Our own script averages the atoms' charges, and gives any maximum of the density on a bond between two like atoms of a non-metal or metalloid to those atoms.", "Electrons between the atoms, as in an electride, count as an atom's unless the density has a maximum there.", "The values leave out spin–orbit coupling."], "structure": {"cell": {"a": 6.071, "c": 7.462}, "sites": [["Sr", "3c", 0.5, 0, 0], ["Pt", "6i", 0.1341, 0.2682, 0], ["P", "3d", 0.5, 0, 0.5]], "relaxed_in": "r²SCAN", "starting_structure": "a calculated one, made by putting other elements into a structure from the Materials Project or the Crystallography Open Database and relaxing it with the learned potential PET-OMat"}, "values": {"mean_charges_e": {"Sr": 1.44, "Pt": -0.68, "P": -0.09}, "mean_basin_volumes_Å3": {"Sr": 17.6, "Pt": 22.6, "P": 16.6}}, "ground_state": {"method": "r²SCAN", "program": "our DFT code", "energy_above_hull_meV_per_atom": 4, "magnetic_order": "none"}, "run_times": {"this_property": ["Our DFT code, r²SCAN single point with Bader charges (12 atoms, 448 k-points): 43 s on 4 vCPUs (AMD EPYC)."]}}